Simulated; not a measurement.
{"series": "A molecule breaks one of a surface atom's bonds (the etchant: HF; the surface: α-cristobalite SiO₂(101) with 4.9 Si–CH₃ per nm²; the site: 1; the bond: to *O (a back bond); the atom's end groups: (CH₃); the atom's bonds to the solid: 3)", "what_changes": "the proton's relay", "about": "These values are gathered from the members' own records, and the series may have further members that aren't given here. A pair of members is compared in the methods that have both. The methods disagree on it if two put it in opposite orders, each by more than any stated margin, and it's otherwise too close to tell if one is within that margin. Signs are counted likewise. A percentage is null where the mean size is within the margin. Agreement between methods doesn't show that they're right.", "quantities": [{"quantity": "the barrier from the lowest earlier minimum on the surface to the saddle, in eV", "methods_and_checks": ["Plane-wave PAW DFT on slabs in VASP 6.6.1, with no zero-point terms. A learned potential proposed the structures, r²SCAN+rVV10 converged them, and any other method is a single point on those. Where 17 saddles from the same search were set against experiments, mostly for small molecules on silicon and metals, r²SCAN+rVV10's energy from the gas was off by 0.38 eV on average (70% of their mean size), and too low in 16. Against seven measured activation energies of eliminations from silanes, halodisilanes and germanes in the gas, r²SCAN+rVV10 with zero-point terms was off by 0.18 eV on average (8%), and missed our mark on the changes between like reactions (0.28 eV off, or about 100% of their mean size). On those molecules ωB97M-V (7%) and CCSD(T) (5%) met our marks. The highest step of one atom's removal didn't predict the measured activation energies of eight whole etches of Si and SiO₂, and missed our mark. Three of those, all by halogens or their atoms, had a stage for which no path to a stable product was found, and the other five were off by 0.8 eV on average (about 80%). These checks, and any counts of repeated searches, are from calculations in our DFT code, another code. The quickest 26 of 28 steps that were searched afresh in both codes had the same sort of outcome, though in one a search found only a part of the path. Their r²SCAN+rVV10 barriers and other energies differed by a mean 0.018 eV (under 2%), and by at most 0.05 eV but for two reaction energies (0.13 and 0.28 eV), whose searches probably found different products. The other 2 weren't compared. RPBE has no dispersion term, so can put a state that dispersion binds, as it does a large adsorbed molecule, far too high. The methods' agreement is therefore also counted without it. A value “on a cluster” is a hybrid's on the slab, corrected to the named method on a cluster that is cut from it, and so isn't independent of that hybrid's."], "members": [{"member": "HF", "note": "Only a later part of the step has a saddle."}, {"member": "H₂O", "r²SCAN+rVV10": 1.35, "CCSD(T) on a cluster": 1.43, "HSE06-D3(BJ)": 1.39, "rev-vdW-DF2": 1.36, "RPBE": 1.52, "ωB97M-V on a cluster": 1.32}, {"member": "NH₃", "note": "Its own record lists a doubt. Its saddle is very loose, or another motion's.", "r²SCAN+rVV10": 1.08, "CCSD(T) on a cluster": 1.24, "HSE06-D3(BJ)": 1.27, "rev-vdW-DF2": 1.11, "RPBE": 1.69, "ωB97M-V on a cluster": 1.18}, {"member": "none", "note": "Only a later part of the step has a saddle."}], "agreement": {"margin": 0.03, "all methods but CCSD(T) on a cluster and RPBE and ωB97M-V on a cluster": {"on_each_member's_sign": {"agree": 2, "disagree": 0}, "on_each_pair's_order": {"agree": 1, "disagree": 0}}, "all methods": {"on_each_member's_sign": {"agree": 2, "disagree": 0}, "on_each_pair's_order": {"agree": 0, "disagree": 1}}, "HSE06-D3(BJ) against r²SCAN+rVV10": {"on_each_member's_sign": {"agree": 2, "disagree": 0}, "on_each_pair's_order": {"agree": 1, "disagree": 0}, "mean_difference": 0.115, "mean_absolute_difference_as_percent_of_the_mean_size": 9.5, "mean_absolute_difference_in_changes_between_members_as_percent_of_their_mean_size": 55.6}, "rev-vdW-DF2 against r²SCAN+rVV10": {"on_each_member's_sign": {"agree": 2, "disagree": 0}, "on_each_pair's_order": {"agree": 1, "disagree": 0}, "mean_difference": 0.02, "mean_absolute_difference_as_percent_of_the_mean_size": 1.6, "mean_absolute_difference_in_changes_between_members_as_percent_of_their_mean_size": 7.4}, "CCSD(T) on a cluster against r²SCAN+rVV10": {"on_each_member's_sign": {"agree": 2, "disagree": 0}, "on_each_pair's_order": {"agree": 1, "disagree": 0}, "mean_difference": 0.12, "mean_absolute_difference_as_percent_of_the_mean_size": 9.9, "mean_absolute_difference_in_changes_between_members_as_percent_of_their_mean_size": 29.6}, "RPBE against r²SCAN+rVV10": {"on_each_member's_sign": {"agree": 2, "disagree": 0}, "on_each_pair's_order": {"agree": 0, "disagree": 1}, "mean_difference": 0.39, "mean_absolute_difference_as_percent_of_the_mean_size": 32.1, "mean_absolute_difference_in_changes_between_members_as_percent_of_their_mean_size": 163.0}, "ωB97M-V on a cluster against r²SCAN+rVV10": {"on_each_member's_sign": {"agree": 2, "disagree": 0}, "on_each_pair's_order": {"agree": 1, "disagree": 0}, "mean_difference": 0.035, "mean_absolute_difference_as_percent_of_the_mean_size": 5.3, "mean_absolute_difference_in_changes_between_members_as_percent_of_their_mean_size": 48.1}}}, {"quantity": "the largest rise on the whole way from the reactants to the products, any desorption included, in eV", "methods_and_checks": ["Plane-wave PAW DFT on slabs in VASP 6.6.1, with no zero-point terms. A learned potential proposed the structures, r²SCAN+rVV10 converged them, and any other method is a single point on those. Where 17 saddles from the same search were set against experiments, mostly for small molecules on silicon and metals, r²SCAN+rVV10's energy from the gas was off by 0.38 eV on average (70% of their mean size), and too low in 16. Against seven measured activation energies of eliminations from silanes, halodisilanes and germanes in the gas, r²SCAN+rVV10 with zero-point terms was off by 0.18 eV on average (8%), and missed our mark on the changes between like reactions (0.28 eV off, or about 100% of their mean size). On those molecules ωB97M-V (7%) and CCSD(T) (5%) met our marks. The highest step of one atom's removal didn't predict the measured activation energies of eight whole etches of Si and SiO₂, and missed our mark. Three of those, all by halogens or their atoms, had a stage for which no path to a stable product was found, and the other five were off by 0.8 eV on average (about 80%). These checks, and any counts of repeated searches, are from calculations in our DFT code, another code. The quickest 26 of 28 steps that were searched afresh in both codes had the same sort of outcome, though in one a search found only a part of the path. Their r²SCAN+rVV10 barriers and other energies differed by a mean 0.018 eV (under 2%), and by at most 0.05 eV but for two reaction energies (0.13 and 0.28 eV), whose searches probably found different products. The other 2 weren't compared. RPBE has no dispersion term, so can put a state that dispersion binds, as it does a large adsorbed molecule, far too high. The methods' agreement is therefore also counted without it. A value “on a cluster” is a hybrid's on the slab, corrected to the named method on a cluster that is cut from it, and so isn't independent of that hybrid's."], "members": [{"member": "HF", "note": "Only a later part of the step has a saddle."}, {"member": "H₂O", "note": "It includes the relay's own desorption. In r²SCAN+rVV10 its surface after the step lies 0.99 eV above the lowest product found, so a better way to the gas may need up to that much less.", "r²SCAN+rVV10": 1.47, "CCSD(T) on a cluster": 1.43, "HSE06-D3(BJ)": 1.46, "rev-vdW-DF2": 1.49, "RPBE": 1.53, "ωB97M-V on a cluster": 1.41}, {"member": "NH₃", "note": "Its own record lists a doubt. Its saddle is very loose, or another motion's.", "r²SCAN+rVV10": 1.08, "CCSD(T) on a cluster": 1.24, "HSE06-D3(BJ)": 1.27, "rev-vdW-DF2": 1.11, "RPBE": 1.69, "ωB97M-V on a cluster": 1.18}, {"member": "none", "note": "Only a later part of the step has a saddle."}], "agreement": {"margin": 0.03, "all methods but CCSD(T) on a cluster and RPBE and ωB97M-V on a cluster": {"on_each_member's_sign": {"agree": 2, "disagree": 0}, "on_each_pair's_order": {"agree": 1, "disagree": 0}}, "all methods": {"on_each_member's_sign": {"agree": 2, "disagree": 0}, "on_each_pair's_order": {"agree": 0, "disagree": 1}}, "HSE06-D3(BJ) against r²SCAN+rVV10": {"on_each_member's_sign": {"agree": 2, "disagree": 0}, "on_each_pair's_order": {"agree": 1, "disagree": 0}, "mean_difference": 0.09, "mean_absolute_difference_as_percent_of_the_mean_size": 7.8, "mean_absolute_difference_in_changes_between_members_as_percent_of_their_mean_size": 51.3}, "rev-vdW-DF2 against r²SCAN+rVV10": {"on_each_member's_sign": {"agree": 2, "disagree": 0}, "on_each_pair's_order": {"agree": 1, "disagree": 0}, "mean_difference": 0.025, "mean_absolute_difference_as_percent_of_the_mean_size": 2.0, "mean_absolute_difference_in_changes_between_members_as_percent_of_their_mean_size": 2.6}, "CCSD(T) on a cluster against r²SCAN+rVV10": {"on_each_member's_sign": {"agree": 2, "disagree": 0}, "on_each_pair's_order": {"agree": 1, "disagree": 0}, "mean_difference": 0.06, "mean_absolute_difference_as_percent_of_the_mean_size": 7.8, "mean_absolute_difference_in_changes_between_members_as_percent_of_their_mean_size": 51.3}, "RPBE against r²SCAN+rVV10": {"on_each_member's_sign": {"agree": 2, "disagree": 0}, "on_each_pair's_order": {"agree": 0, "disagree": 1}, "mean_difference": 0.335, "mean_absolute_difference_as_percent_of_the_mean_size": 26.3, "mean_absolute_difference_in_changes_between_members_as_percent_of_their_mean_size": 141.0}, "ωB97M-V on a cluster against r²SCAN+rVV10": {"on_each_member's_sign": {"agree": 2, "disagree": 0}, "on_each_pair's_order": {"agree": 1, "disagree": 0}, "mean_difference": 0.02, "mean_absolute_difference_as_percent_of_the_mean_size": 6.3, "mean_absolute_difference_in_changes_between_members_as_percent_of_their_mean_size": 41.0}}}, {"quantity": "the saddle's energy from the gas, in eV", "methods_and_checks": ["Plane-wave PAW DFT on slabs in VASP 6.6.1, with no zero-point terms. A learned potential proposed the structures, r²SCAN+rVV10 converged them, and any other method is a single point on those. Where 17 saddles from the same search were set against experiments, mostly for small molecules on silicon and metals, r²SCAN+rVV10's energy from the gas was off by 0.38 eV on average (70% of their mean size), and too low in 16. Against seven measured activation energies of eliminations from silanes, halodisilanes and germanes in the gas, r²SCAN+rVV10 with zero-point terms was off by 0.18 eV on average (8%), and missed our mark on the changes between like reactions (0.28 eV off, or about 100% of their mean size). On those molecules ωB97M-V (7%) and CCSD(T) (5%) met our marks. The highest step of one atom's removal didn't predict the measured activation energies of eight whole etches of Si and SiO₂, and missed our mark. Three of those, all by halogens or their atoms, had a stage for which no path to a stable product was found, and the other five were off by 0.8 eV on average (about 80%). These checks, and any counts of repeated searches, are from calculations in our DFT code, another code. The quickest 26 of 28 steps that were searched afresh in both codes had the same sort of outcome, though in one a search found only a part of the path. Their r²SCAN+rVV10 barriers and other energies differed by a mean 0.018 eV (under 2%), and by at most 0.05 eV but for two reaction energies (0.13 and 0.28 eV), whose searches probably found different products. The other 2 weren't compared. RPBE has no dispersion term, so can put a state that dispersion binds, as it does a large adsorbed molecule, far too high. The methods' agreement is therefore also counted without it. A value “on a cluster” is a hybrid's on the slab, corrected to the named method on a cluster that is cut from it, and so isn't independent of that hybrid's."], "members": [{"member": "HF", "note": "Only a later part of the step has a saddle."}, {"member": "H₂O", "r²SCAN+rVV10": 0.36, "CCSD(T) on a cluster": 0.66, "HSE06-D3(BJ)": 0.55, "rev-vdW-DF2": 0.49, "RPBE": 1.34, "ωB97M-V on a cluster": 0.5}, {"member": "NH₃", "note": "Its own record lists a doubt. Its saddle is very loose, or another motion's.", "r²SCAN+rVV10": 0.06, "CCSD(T) on a cluster": 0.39, "HSE06-D3(BJ)": 0.3, "rev-vdW-DF2": 0.14, "RPBE": 1.23, "ωB97M-V on a cluster": 0.28}, {"member": "none", "note": "Only a later part of the step has a saddle."}], "agreement": {"margin": 0.03, "all methods but CCSD(T) on a cluster and RPBE and ωB97M-V on a cluster": {"on_each_member's_sign": {"agree": 2, "disagree": 0}, "on_each_pair's_order": {"agree": 1, "disagree": 0}}, "all methods": {"on_each_member's_sign": {"agree": 2, "disagree": 0}, "on_each_pair's_order": {"agree": 1, "disagree": 0}}, "HSE06-D3(BJ) against r²SCAN+rVV10": {"on_each_member's_sign": {"agree": 2, "disagree": 0}, "on_each_pair's_order": {"agree": 1, "disagree": 0}, "mean_difference": 0.215, "mean_absolute_difference_as_percent_of_the_mean_size": 102.4, "mean_absolute_difference_in_changes_between_members_as_percent_of_their_mean_size": 16.7}, "rev-vdW-DF2 against r²SCAN+rVV10": {"on_each_member's_sign": {"agree": 2, "disagree": 0}, "on_each_pair's_order": {"agree": 1, "disagree": 0}, "mean_difference": 0.105, "mean_absolute_difference_as_percent_of_the_mean_size": 50.0, "mean_absolute_difference_in_changes_between_members_as_percent_of_their_mean_size": 16.7}, "CCSD(T) on a cluster against r²SCAN+rVV10": {"on_each_member's_sign": {"agree": 2, "disagree": 0}, "on_each_pair's_order": {"agree": 1, "disagree": 0}, "mean_difference": 0.315, "mean_absolute_difference_as_percent_of_the_mean_size": 150.0, "mean_absolute_difference_in_changes_between_members_as_percent_of_their_mean_size": 10.0}, "RPBE against r²SCAN+rVV10": {"on_each_member's_sign": {"agree": 2, "disagree": 0}, "on_each_pair's_order": {"agree": 1, "disagree": 0}, "mean_difference": 1.07, "mean_absolute_difference_as_percent_of_the_mean_size": 511.9, "mean_absolute_difference_in_changes_between_members_as_percent_of_their_mean_size": 63.3}, "ωB97M-V on a cluster against r²SCAN+rVV10": {"on_each_member's_sign": {"agree": 2, "disagree": 0}, "on_each_pair's_order": {"agree": 1, "disagree": 0}, "mean_difference": 0.18, "mean_absolute_difference_as_percent_of_the_mean_size": 85.7, "mean_absolute_difference_in_changes_between_members_as_percent_of_their_mean_size": 26.7}}}, {"quantity": "the adsorption energy, in eV", "methods_and_checks": ["Plane-wave PAW DFT on slabs in VASP 6.6.1, with no zero-point terms. A learned potential proposed the structures, r²SCAN+rVV10 converged them, and any other method is a single point on those. Where 17 saddles from the same search were set against experiments, mostly for small molecules on silicon and metals, r²SCAN+rVV10's energy from the gas was off by 0.38 eV on average (70% of their mean size), and too low in 16. Against seven measured activation energies of eliminations from silanes, halodisilanes and germanes in the gas, r²SCAN+rVV10 with zero-point terms was off by 0.18 eV on average (8%), and missed our mark on the changes between like reactions (0.28 eV off, or about 100% of their mean size). On those molecules ωB97M-V (7%) and CCSD(T) (5%) met our marks. The highest step of one atom's removal didn't predict the measured activation energies of eight whole etches of Si and SiO₂, and missed our mark. Three of those, all by halogens or their atoms, had a stage for which no path to a stable product was found, and the other five were off by 0.8 eV on average (about 80%). These checks, and any counts of repeated searches, are from calculations in our DFT code, another code. The quickest 26 of 28 steps that were searched afresh in both codes had the same sort of outcome, though in one a search found only a part of the path. Their r²SCAN+rVV10 barriers and other energies differed by a mean 0.018 eV (under 2%), and by at most 0.05 eV but for two reaction energies (0.13 and 0.28 eV), whose searches probably found different products. The other 2 weren't compared. RPBE has no dispersion term, so can put a state that dispersion binds, as it does a large adsorbed molecule, far too high. The methods' agreement is therefore also counted without it. A value “on a cluster” is a hybrid's on the slab, corrected to the named method on a cluster that is cut from it, and so isn't independent of that hybrid's."], "members": [{"member": "HF", "note": "Its own record lists a doubt. Its path starts with one bond already parted, for which no saddle was located.", "r²SCAN+rVV10": -0.97, "CCSD(T) on a cluster": -0.77, "HSE06-D3(BJ)": -0.86, "rev-vdW-DF2": -0.9, "RPBE": -0.41, "ωB97M-V on a cluster": -0.83}, {"member": "H₂O", "r²SCAN+rVV10": -0.99, "CCSD(T) on a cluster": -0.78, "HSE06-D3(BJ)": -0.84, "rev-vdW-DF2": -0.87, "RPBE": -0.18, "ωB97M-V on a cluster": -0.82}, {"member": "NH₃", "note": "Its own record lists a doubt.", "r²SCAN+rVV10": -1.02, "CCSD(T) on a cluster": -0.85, "HSE06-D3(BJ)": -0.97, "rev-vdW-DF2": -0.97, "RPBE": -0.47, "ωB97M-V on a cluster": -0.9}, {"member": "none", "note": "Its own record lists a doubt. Its path starts with one bond already parted, for which no saddle was located.", "r²SCAN+rVV10": -0.47, "CCSD(T) on a cluster": -0.37, "HSE06-D3(BJ)": -0.38, "rev-vdW-DF2": -0.41, "RPBE": -0.09, "ωB97M-V on a cluster": -0.39}], "agreement": {"margin": 0.03, "all methods but CCSD(T) on a cluster and RPBE and ωB97M-V on a cluster": {"on_each_member's_sign": {"agree": 4, "disagree": 0}, "on_each_pair's_order": {"agree": 4, "disagree": 0, "too_close_to_tell": 2}}, "all methods": {"on_each_member's_sign": {"agree": 4, "disagree": 0}, "on_each_pair's_order": {"agree": 4, "disagree": 0, "too_close_to_tell": 2}}, "HSE06-D3(BJ) against r²SCAN+rVV10": {"on_each_member's_sign": {"agree": 4, "disagree": 0}, "on_each_pair's_order": {"agree": 4, "disagree": 0, "too_close_to_tell": 2}, "mean_difference": 0.1, "mean_absolute_difference_as_percent_of_the_mean_size": 11.6, "mean_absolute_difference_in_changes_between_members_as_percent_of_their_mean_size": 19.2}, "rev-vdW-DF2 against r²SCAN+rVV10": {"on_each_member's_sign": {"agree": 4, "disagree": 0}, "on_each_pair's_order": {"agree": 4, "disagree": 0, "too_close_to_tell": 2}, "mean_difference": 0.075, "mean_absolute_difference_as_percent_of_the_mean_size": 8.7, "mean_absolute_difference_in_changes_between_members_as_percent_of_their_mean_size": 13.2}, "CCSD(T) on a cluster against r²SCAN+rVV10": {"on_each_member's_sign": {"agree": 4, "disagree": 0}, "on_each_pair's_order": {"agree": 4, "disagree": 0, "too_close_to_tell": 2}, "mean_difference": 0.17, "mean_absolute_difference_as_percent_of_the_mean_size": 19.7, "mean_absolute_difference_in_changes_between_members_as_percent_of_their_mean_size": 21.6}, "RPBE against r²SCAN+rVV10": {"on_each_member's_sign": {"agree": 4, "disagree": 0}, "on_each_pair's_order": {"agree": 4, "disagree": 0, "too_close_to_tell": 2}, "mean_difference": 0.575, "mean_absolute_difference_as_percent_of_the_mean_size": 66.7, "mean_absolute_difference_in_changes_between_members_as_percent_of_their_mean_size": 77.8}, "ωB97M-V on a cluster against r²SCAN+rVV10": {"on_each_member's_sign": {"agree": 4, "disagree": 0}, "on_each_pair's_order": {"agree": 4, "disagree": 0, "too_close_to_tell": 2}, "mean_difference": 0.128, "mean_absolute_difference_as_percent_of_the_mean_size": 14.8, "mean_absolute_difference_in_changes_between_members_as_percent_of_their_mean_size": 17.4}}}, {"quantity": "the reaction energy, in eV", "methods_and_checks": ["Plane-wave PAW DFT on slabs in VASP 6.6.1, with no zero-point terms. A learned potential proposed the structures, r²SCAN+rVV10 converged them, and any other method is a single point on those. Where 17 saddles from the same search were set against experiments, mostly for small molecules on silicon and metals, r²SCAN+rVV10's energy from the gas was off by 0.38 eV on average (70% of their mean size), and too low in 16. Against seven measured activation energies of eliminations from silanes, halodisilanes and germanes in the gas, r²SCAN+rVV10 with zero-point terms was off by 0.18 eV on average (8%), and missed our mark on the changes between like reactions (0.28 eV off, or about 100% of their mean size). On those molecules ωB97M-V (7%) and CCSD(T) (5%) met our marks. The highest step of one atom's removal didn't predict the measured activation energies of eight whole etches of Si and SiO₂, and missed our mark. Three of those, all by halogens or their atoms, had a stage for which no path to a stable product was found, and the other five were off by 0.8 eV on average (about 80%). These checks, and any counts of repeated searches, are from calculations in our DFT code, another code. The quickest 26 of 28 steps that were searched afresh in both codes had the same sort of outcome, though in one a search found only a part of the path. Their r²SCAN+rVV10 barriers and other energies differed by a mean 0.018 eV (under 2%), and by at most 0.05 eV but for two reaction energies (0.13 and 0.28 eV), whose searches probably found different products. The other 2 weren't compared. RPBE has no dispersion term, so can put a state that dispersion binds, as it does a large adsorbed molecule, far too high. The methods' agreement is therefore also counted without it. A value “on a cluster” is a hybrid's on the slab, corrected to the named method on a cluster that is cut from it, and so isn't independent of that hybrid's. A relay comes back unchanged, so it can't change this energy. Any differences here only show which forms of the surface and the product each case's search found."], "members": [{"member": "HF", "note": "Its own record lists a doubt. It's to the lowest product found, which is at another bond or site than the path. The path's own is +0.48 eV in r²SCAN+rVV10.", "r²SCAN+rVV10": -0.51, "HSE06-D3(BJ)": -0.35, "rev-vdW-DF2": -0.42, "RPBE": -0.05}, {"member": "H₂O", "note": "It's to the lowest product found, which is at another bond or site than the path. The path's own is +0.48 eV in r²SCAN+rVV10.", "r²SCAN+rVV10": -0.51, "HSE06-D3(BJ)": -0.35, "rev-vdW-DF2": -0.42, "RPBE": -0.05}, {"member": "NH₃", "note": "Its own record lists a doubt. It's to the lowest product found. The path's own is -0.01 eV in r²SCAN+rVV10.", "r²SCAN+rVV10": -0.51, "HSE06-D3(BJ)": -0.36, "rev-vdW-DF2": -0.42, "RPBE": -0.07}, {"member": "none", "note": "Its own record lists a doubt. It's to the lowest product found, which is at another bond or site than the path. The path's own is +0.48 eV in r²SCAN+rVV10. ", "r²SCAN+rVV10": -0.51, "HSE06-D3(BJ)": -0.35, "rev-vdW-DF2": -0.42, "RPBE": -0.06}], "agreement": {"margin": 0.03, "all methods but RPBE": {"on_each_member's_sign": {"agree": 4, "disagree": 0}, "on_each_pair's_order": {"agree": 0, "disagree": 0, "too_close_to_tell": 6}}, "all methods": {"on_each_member's_sign": {"agree": 4, "disagree": 0}, "on_each_pair's_order": {"agree": 0, "disagree": 0, "too_close_to_tell": 6}}, "HSE06-D3(BJ) against r²SCAN+rVV10": {"on_each_member's_sign": {"agree": 4, "disagree": 0}, "on_each_pair's_order": {"agree": 0, "disagree": 0, "too_close_to_tell": 6}, "mean_difference": 0.158, "mean_absolute_difference_as_percent_of_the_mean_size": 30.9, "mean_absolute_difference_in_changes_between_members_as_percent_of_their_mean_size": null}, "rev-vdW-DF2 against r²SCAN+rVV10": {"on_each_member's_sign": {"agree": 4, "disagree": 0}, "on_each_pair's_order": {"agree": 0, "disagree": 0, "too_close_to_tell": 6}, "mean_difference": 0.09, "mean_absolute_difference_as_percent_of_the_mean_size": 17.6, "mean_absolute_difference_in_changes_between_members_as_percent_of_their_mean_size": null}, "RPBE against r²SCAN+rVV10": {"on_each_member's_sign": {"agree": 4, "disagree": 0}, "on_each_pair's_order": {"agree": 0, "disagree": 0, "too_close_to_tell": 6}, "mean_difference": 0.453, "mean_absolute_difference_as_percent_of_the_mean_size": 88.7, "mean_absolute_difference_in_changes_between_members_as_percent_of_their_mean_size": null}}}]}